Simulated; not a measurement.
{"formula": "ZrN", "space_group": "Fm-3m", "property": "relaxed structure and ground state", "method": {"name": "revPBE+D3", "program": "dft", "in_general": "The crystal is relaxed with density functional theory in a plane-wave PAW code, using revPBE+D3, with spin. That is revPBE, a GGA functional, with the D3(BJ) correction for dispersion forces. DFT starts from a learned potential's guess (PET-MAD or PET-OMat) where that lies near the starting structure, and from the starting structure too where the guess goes far. A few collinear magnetic orders are tried wherever a moment survives, and the relaxation keeps the starting symmetry unless such an order lowers it. All this is at 0 K, for perfectly ordered crystals, without zero-point energy, spin–orbit coupling or a Hubbard U."}, "values": {"volume_Å3_per_atom": 11.72, "density_g_per_cm3": 7.45, "formation_energy_eV_per_atom": -1.883, "band_gap_eV": 0.0, "magnetic_order": "none"}, "structure": {"cell": {"a": 4.543}, "sites": [["Zr", "4a", 0, 0, 0], ["N", "4b", 0.5, 0.5, 0.5]], "relaxed_in": "revPBE+D3", "starting_structure": "a measured one from the Crystallography Open Database", "before_relaxation": {"space_group": "Fm-3m", "cell": {"a": 4.578}, "sites": [["Zr", "4a", 0, 0, 0], ["N", "4b", 0.5, 0.5, 0.5]]}}, "measured": ["Measured at an unlisted temperature: a = 4.578 Å (Monatshefte für Chemie 106, 1137, 1975; COD 1538058). The relaxed volume is 2.3% smaller."], "notes_on_the_results": {"notes": ["Relaxed ZrN: space group Fm-3m, 2 atoms in the primitive cell, 11.72 Å³ per atom, 7.45 g/cm³", "Neighbours: Zr has 6 N at 2.27 Å and 12 Zr at 3.21 Å [ZrN₆ octahedron]. N has 6 Zr at 2.27 Å.", "Formation energy: −1.883 eV per atom, from hcp Zr (space group P6_3/mmc) and N₂ molecules.", "Magnetism: no moments. No lower state came from starting with parallel spins.", "Band gap (revPBE+D3): none, so it is a metal. The density of states at the Fermi level, averaged over about 0.1 eV, is 0.33 per eV per atom."]}, "run_times": {"this_calculation": ["revPBE+D3 single point, 4 runs (2 atoms): from 1 s (7×7×7 k-mesh, spin-polarised) to 1 s (13×13×13 k-mesh, spin-polarised, light settings) on 4 vCPUs, summing to 4 s.", "revPBE+D3 relaxation, 2 runs (2 atoms): 6 s (15×15×15 k-mesh, 5 steps) and 7 s (21×21×21 k-mesh, 4 steps) on 4 vCPUs (Intel Xeon).", "revPBE+D3 single point with band energies (2 atoms, 12×12×12 k-mesh, bands at 256 k-points): 2 s on 4 vCPUs (Intel Xeon).", "s-dftd3, D3 dispersion energies at several volumes (2 atoms): 2 s on 4 vCPUs (AMD EPYC).", "Together these used 84 vCPU-seconds."]}}